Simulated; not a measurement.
{"formula": "HfAsTe", "space_group": "Immm", "property": "orbital make-up of the electronic states", "method": {"name": "r²SCAN, with Löwdin's projections of the states", "program": "our DFT code", "known_error": "In our tests on 61 crystals, our DFT code and VASP agreed within 0.05 eV on a centre and 1 point on a share nine times in ten, but another choice of orbitals often changes a share by 10 to 60% of itself, and typically moves a centre by 0.1 eV, or by 0.3 for an early metal's d and 0.7 for a metal's p."}, "notes": ["Our DFT code projects the states on free atoms' orbitals, made orthogonal by Löwdin's method, and our own script averages over energy, so counts and shares are approximate.", "A shell's centre is the mean energy of the middle 80% of its filled states, over all its element's atoms, and its marks are the means around their 10% and 90% points. Its count includes its share of the bonds, so a formally empty shell has one too.", "Energies are from the Fermi level, and states are counted down to −17 eV. A shell may have gaps between its marks, so its centre is a mean and needn't be a level. Weight in a distant band can pull a mark far out, and the centre too.", "Densities of states are of both spins, and are converged to about 5%, except beside narrow peaks and in dips. Those at the Fermi level are averaged over about 0.1 eV, so beside a steep edge they take in its tail.", "The rest of the states lies in shells that aren't named, such as most elements' outer s, or in no orbital, as between the atoms. Most metals' empty p shells aren't projected on, so their neighbours' counts and shares take in part of that weight.", "These states are calculated without spin–orbit coupling, which would split Hf 5d and Te 5p."], "values": {"filled_shells": {"Hf 5d": {"electrons_per_atom": 3.1, "centre_eV": -2.81, "lower_mark_eV": null, "upper_mark_eV": -0.7}, "As 4s": {"electrons_per_atom": 1.6, "centre_eV": -10.94, "lower_mark_eV": -12.8, "upper_mark_eV": -6.5}, "As 4p": {"electrons_per_atom": 3.6, "centre_eV": -3.09, "lower_mark_eV": -6.7, "upper_mark_eV": -1.1}, "Te 5s": {"electrons_per_atom": 1.7, "centre_eV": -11.48, "lower_mark_eV": -12.8, "upper_mark_eV": -8.4}, "Te 5p": {"electrons_per_atom": 4.2, "centre_eV": -3.12, "lower_mark_eV": -5.5, "upper_mark_eV": -1.1}}, "states_at_the_fermi_level_per_eV_per_atom": 0.12, "mean_states_per_eV_per_atom_in_ranges_from_the_fermi_level": {"−1.5 to 0 eV": 0.5, "−0.3 to 0 eV": 0.16, "0 to 0.3 eV": 0.13, "0 to 1.5 eV": 0.24}, "shares_at_the_fermi_level_percent": {"Hf 5d": 37, "Te 5p": 35, "As 4p": 24, "As 4s": 2, "the rest": 2}, "states_at_the_fermi_level_per_eV_per_atom_of_its_element": {"Hf 5d": 0.13, "As 4s": 0.007, "As 4p": 0.086, "Te 5s": 0.001, "Te 5p": 0.13}}, "structure": {"cell": {"a": 3.723, "b": 5.409, "c": 13.408}, "sites": [["Hf", "4i", 0, 0, 0.3805], ["As", "4g", 0, 0.2425, 0], ["Te", "4j", 0.5, 0, 0.2098]], "relaxed_in": "r²SCAN", "starting_structure": "a calculated one, made by putting other elements into a structure from the Materials Project or the Crystallography Open Database and relaxing it with the learned potential PET-OMat"}, "ground_state": {"method": "r²SCAN", "program": "our DFT code", "energy_above_hull_meV_per_atom": 22, "magnetic_order": "none"}, "notes_on_the_results": {"notes": ["Part of Hf 5d lies far down, among the s bands, which pull its lower mark down to −9.0 eV, so that isn't given as a value.", "Within 1.5 eV of the Fermi level the density of states, per eV and atom and averaged over about 0.1 eV, is highest (1.08) at the lower end of that range. Within 1.5 eV of the Fermi level it is lowest (0.11) at +0.05 eV."]}, "run_times": {"this_property": ["Our DFT code, r²SCAN single point with density of states (6 atoms, 10×10×10 k-mesh, 18×18×18 k-mesh for the density of states): 37 s on 16 vCPUs (AMD EPYC)."]}}